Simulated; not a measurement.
{"formula": "BaTi4S8", "space_group": "R-3m", "property": "electric field gradients and quadrupole couplings", "method": {"name": "r²SCAN", "program": "dft", "known_error": "In our tests on 74 crystals, none a known magnet or with a U, 83 quadrupole couplings lay typically 10% from the measured ones, but small ones can be far off, and in four salts with nearly degenerate d orbitals Fe's Mössbauer splittings were mostly 1.6 to 3 times too large."}, "notes": ["The gradients are for atoms at rest. Vzz is the tensor's principal value of largest size. A coupling is the size of eQVzz/h, for the isotope's tabulated quadrupole moment Q (Stone, IAEA, INDC(NDS)-0833, 2021). A site's number counts its element's sites in the structure's order.", "The gradients are those of the magnetic state, whose order, uneven filling of the orbitals or slight distortion can give a site a gradient or an asymmetry that the structure's symmetry forbids. Where it makes a site's atoms differ, the largest is given. An NQR line leaves out the hyperfine field of that order, which would split it."], "caution": "Some of these results are doubtful; see the notes after them.", "structure": {"cell": {"a": 6.887, "c": 22.863}, "sites": [["Ba", "3a", 0, 0, 0], ["Ti", "3b", 0, 0, 0.5], ["Ti", "9d", 0.5, 0, 0.5], ["S", "6c", 0, 0, 0.2283], ["S", "18h", 0.1651, 0.8349, 0.5624]], "relaxed_in": "r²SCAN", "starting_structure": "a calculated one from the Alexandria database"}, "values": {"sites": {"Ba": {"Vzz_1e21_V_per_m2": -11.8, "asymmetry": 0.0, "isotope": "137Ba", "quadrupole_coupling_size_MHz": 67.3, "highest_NQR_line_MHz": 33.6}, "Ti1": {"Vzz_1e21_V_per_m2": -2.22, "asymmetry": 0.0, "Vzz_axis": "along c", "isotope": "49Ti", "quadrupole_coupling_size_MHz": 13.2, "highest_NQR_line_MHz": 2.84}, "Ti2": {"Vzz_1e21_V_per_m2": -2.1, "asymmetry": 0.03, "Vzz_axis": "at 47° to its shortest bond (to S)", "isotope": "49Ti", "quadrupole_coupling_size_MHz": 12.6, "highest_NQR_line_MHz": 2.69}, "S1": {"Vzz_1e21_V_per_m2": -1.33, "asymmetry": 0.0, "isotope": "33S", "quadrupole_coupling_size_MHz": 2.24, "highest_NQR_line_MHz": 1.12}, "S2": {"Vzz_1e21_V_per_m2": -1.21, "asymmetry": 0.14, "isotope": "33S", "quadrupole_coupling_size_MHz": 2.03, "highest_NQR_line_MHz": 1.02}}}, "ground_state": {"method": "r²SCAN", "program": "dft", "energy_above_hull_meV_per_atom": 0, "magnetic_order": "ferromagnetic", "kind_of_order_is_decided_in_this_method": false}, "notes_on_the_results": {"notes": ["At Ba, S1 and S2, a coarser mesh of k-points may change the gradient by up to a quarter, or by 0.04 × 10²¹ V/m² where it is small.", "The remaining notes are on the crystal's structure and ground state.", "The magnetic order is undecided, since the lowest states are too close to rank with confidence. DFT often gives a metal weak moments that the real one lacks, so this one's may not be real."]}, "run_times": {"this_property": ["r²SCAN single point with electric field gradients, 2 runs (13 atoms, spin-polarised): 31 s (320 k-points) and 46 s (675 k-points) on 16 vCPUs (AMD EPYC)."]}}